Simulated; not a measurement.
{"formula": "Mn5SnCl12", "space_group": "C2/m", "property": "Mössbauer parameters", "of": {"nucleus": "119Sn"}, "method": {"name": "r²SCAN+rVV10", "program": "dft", "known_error": "In our tests its isomer shifts missed 27 measured ones by 0.12 mm/s on average, and its splittings were typically a quarter off, and too large for tin(II)."}, "notes": ["The parameters are for atoms at rest. Velocities are for the γ ray of 23.87 keV. They are calculated without the U, on the structure and in the magnetic order that r²SCAN+U+rVV10 gave. The splitting has the sign of eQVzz, for the excited level's tabulated quadrupole moment Q of −132 mb (Stone, IAEA, INDC(NDS)-0833, 2021).", "The hyperfine field rests on the calculated magnetic order, leaves out its orbital and dipolar parts, and isn't given as a value. At Sb in Pd₂MnSb it was 15% too large (Phys. Rev. C 13, OSTI 7362589).", "The isomer shift is against CaSnO₃ or SnO₂, from the density at the nucleus by a straight line that is fitted to the measured shifts of 27 sites. How well it ranks similar crystals hasn't been tested.", "Spin–orbit coupling is left out, which can move the gradients at and beside Sn. In our tests it moved some heavy elements' by next to nothing, and Bi's in Bi₂Se₃ by over half.", "The gradients are those of the magnetic state, whose order, uneven filling of the orbitals or slight distortion can give a site a gradient or an asymmetry that the structure's symmetry forbids.", "The remaining notes are on the crystal's structure and ground state.", "In our tests on five chlorides and bromides, the gap in r²SCAN with a U was up to 1.5 eV too narrow.", "r²SCAN+U+rVV10 can choose the wrong magnetic order, or give one to a crystal that really has none."], "caution": "The crystal's structure or ground state is in some doubt; see the notes after the results.", "values": {"sites": {"Sn": {"isomer_shift_mm_per_s": 4.41, "quadrupole_splitting_mm_per_s": -0.26, "Vzz_1e21_V_per_m2": 3.14, "asymmetry": 0.01, "Vzz_axis": "at 59° to its shortest bond (to Cl)", "contact_hyperfine_field_T": null}}}, "structure": {"cell": {"a": 6.541, "b": 11.327, "c": 11.808, "beta": 100.64}, "sites": [["Mn", "2a", 0, 0, 0], ["Mn", "4g", 0, 0.3336, 0], ["Mn", "4h", 0, 0.1667, 0.5], ["Sn", "2d", 0, 0.5, 0.5], ["Cl", "4i", 0.1751, 0, 0.6261], ["Cl", "4i", 0.3735, 0, 0.1181], ["Cl", "8j", 0.1285, 0.1663, 0.8843], ["Cl", "8j", 0.2255, 0.3165, 0.6261]], "relaxed_in": "r²SCAN+U+rVV10 (U = 1.7 eV on Mn)", "starting_structure": "a calculated one from the Alexandria database"}, "ground_state": {"method": "r²SCAN+U+rVV10", "program": "dft", "energy_above_hull_meV_per_atom": 27, "magnetic_order": "ferrimagnetic", "kind_of_order_is_decided_in_this_method": false}, "notes_on_the_results": {"notes": ["At Sn the calculation gives a contact hyperfine field of −3.6 T, counted as positive along the crystal's net spin moment.", "By Löwdin's projections, Sn's valence shell holds 1.97 s and 1.37 p electrons, of which the p orbital along the axis of Vzz holds 0.41 electrons, and the two across it 0.48 each on average. These counts move charge from anions to cations, so they compare only between sites with like neighbours, and to about 0.03 electron. In our tests an imbalance of under 0.2 electron followed the gradient poorly. In a few test crystals an s electron was worth about +3.6 mm/s of shift, and a p electron −0.4.", "The remaining notes are on the crystal's structure and ground state.", "The magnetic order is undecided, since the lowest states are too close to rank with confidence."]}, "run_times": {"this_property": ["r²SCAN+rVV10 single point, 2 runs (18 atoms, spin-polarised): 11 s (24 k-points) and 42 s (108 k-points) on 16 vCPUs (Intel Xeon).", "r²SCAN+rVV10 single point with electric field gradients (18 atoms, 108 k-points, spin-polarised): 96 s on 16 vCPUs (Intel Xeon).", "r²SCAN+rVV10 single point (18 atoms, 108 k-points, spin-polarised): 70 s on 16 vCPUs (Intel Xeon).", "Together these used 58 vCPU-minutes."]}}